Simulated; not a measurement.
{"formula": "Ti6MnGa3", "space_group": "P2_1/m", "property": "Bader charges", "method": {"name": "r²SCAN, with Bader's analysis of the density", "program": "our DFT code", "known_error": "In our tests on over 100 crystals, our DFT code's and VASP's mean charges of an element differed by 0.01 e in the median, and by about 0.3 e at most, in perchlorates, where our DFT code's match a calculation with all the electrons."}, "notes": ["Sites are numbered by element in the order of the structure's list, and are given only where an element's atoms differ by 0.05 e or more.", "A Bader charge is not an oxidation state: in a salt it's usually smaller, and in an alloy it also counts how the atoms share the space.", "Our own script averages the atoms' charges, and gives any maximum of the density on a bond between two like atoms of a non-metal or metalloid to those atoms.", "Electrons between the atoms, as in an electride, count as an atom's unless the density has a maximum there.", "The remaining notes are on the crystal's structure and ground state.", "r²SCAN can give a metal moments that are too large, or that the real one lacks, and can choose the wrong order."], "structure": {"cell": {"a": 7.571, "b": 4.48, "c": 9.532, "beta": 108.16}, "sites": [["Ti", "2e", 0.04, 0.25, 0.4136], ["Ti", "2e", 0.2681, 0.25, 0.0077], ["Ti", "2e", 0.3504, 0.25, 0.3131], ["Ti", "2e", 0.4293, 0.25, 0.6233], ["Ti", "2e", 0.6416, 0.25, 0.1893], ["Ti", "2e", 0.8366, 0.25, 0.815], ["Mn", "2e", 0.5463, 0.25, 0.903], ["Ga", "2e", 0.1394, 0.25, 0.7166], ["Ga", "2e", 0.7239, 0.25, 0.5174], ["Ga", "2e", 0.961, 0.25, 0.1123]], "relaxed_in": "r²SCAN", "starting_structure": "a calculated one from the Alexandria database"}, "values": {"mean_charges_e": {"Ti": 0.91, "Mn": -1.56, "Ga": -1.3}, "charges_of_unlike_sites_e": {"Ti1": 0.94, "Ti2": 1.04, "Ti3": 0.64, "Ti4": 0.9, "Ti5": 1.03, "Ti6": 0.91, "Ga1": -1.24, "Ga2": -1.49, "Ga3": -1.18}, "mean_basin_volumes_Å3": {"Ti": 12.1, "Mn": 19.1, "Ga": 20.6}}, "ground_state": {"method": "r²SCAN", "program": "our DFT code", "energy_above_hull_meV_per_atom": 71, "magnetic_order": "antiferromagnetic"}, "run_times": {"this_property": ["Our DFT code, r²SCAN single point with Bader charges (40 atoms, 144 k-points, spin-polarised): 9.7 min on 16 vCPUs (Intel Xeon)."]}}